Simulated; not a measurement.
{"formula": "NbFeB4", "space_group": "P6/mmm", "property": "relaxed structure and formation energy", "method": {"name": "r²SCAN", "program": "dft", "known_error": "On magnetic metals in our tests, it missed measured formation enthalpies by 0.08 eV per atom and volumes by 2% on average. Its competing phases and elements may have used any of our builds. Put on one zero, their energies agreed within 0.13 meV per atom in nine of ten, but about one magnetic run in fifty ended in another state."}, "notes": ["A learned potential took the relaxation's first steps, and DFT finished it. No distortion of lower symmetry was looked for, except any that an order of spins or orbitals brings, so the crystal may be unstable against one.", "The hull is built from a list of measured and predicted phases of these elements, in the same method. Most of those were relaxed by a learned potential and then loosely by DFT, which in a few left the potential's cell as it was.", "In our tests the cohesive energies of 22 transition metals missed by 0.4 eV per atom on average, and a compound carries its elements' errors in proportion.", "The states at the Fermi level are averaged over about 0.1 eV.", "The formation energy is relative to bcc Nb, ferromagnetic bcc Fe and α-rhombohedral B.", "Our list of phases has no other structure of this formula, so none was compared.", "r²SCAN puts the magnetic metals Cr, Fe and Co too low in energy beside many of their compounds, so one that has been made can seem unstable, most of all where that element is among its competing phases. In our tests, the formation energies of CoSb, Co₂P, Zr₂Co, HfCo₂, FeGe, FeSi and Cr₃Si lay about 0.1 to 0.2 eV per atom above measured ones, but those of Pt's alloys with Cr or Fe (CrPt₃, FePt, FePt₃ and Fe₃Pt) lay about as far below.", "r²SCAN can give a metal moments that are too large, or that the real one lacks, and can choose the wrong order."], "caution": "Some of these results are doubtful; see the notes after them.", "values": {"formation_energy_eV_per_atom": -0.375, "energy_above_hull_meV_per_atom": 121, "cohesive_energy_eV_per_atom": 6.35, "band_gap_eV": 0.0, "states_at_fermi_level_per_eV_per_atom": 0.28, "unenhanced_sommerfeld_coefficient_mJ_per_K2_per_mol_of_atoms": 0.67, "density_g_per_cm3": 6.34, "volume_Å3_per_atom": 8.39, "magnetic_order": "antiferromagnetic", "kind_of_order_is_decided_in_this_method": true, "net_moment_μB_per_formula_unit": 0.0, "dimensions_of_bonding": 3, "is_polar": false, "nearest_neighbours_Å": {"B–B": 1.77, "Fe–B": 2.28, "Nb–B": 2.43}, "neighbours": {"Nb": "12 B at 2.43 Å, 6 Nb at 3.06 Å and 2 Fe at 3.10 Å", "Fe": "12 B at 2.28 Å, 6 Fe at 3.06 Å and 2 Nb at 3.10 Å", "B": "3 B at 1.77 Å, 3 Fe at 2.28 Å and 3 Nb at 2.43 Å"}, "lowest_mixture_of_other_formulas": [{"formula": "Nb5B12", "space_group": "R-3m", "share_of_atoms": 0.567, "formation_energy_eV_per_atom": -0.719, "structure_is_from": "our own calculations"}, {"formula": "FeB", "space_group": "Cmcm", "share_of_atoms": 0.333, "formation_energy_eV_per_atom": -0.265, "structure_is_from": "the Materials Project"}, {"formula": "B", "share_of_atoms": 0.1}], "energy_above_that_mixture_meV_per_atom": 121}, "structure": {"cell": {"a": 3.061, "c": 6.2}, "sites": [["Nb", "1a", 0, 0, 0], ["Fe", "1b", 0, 0, 0.5], ["B", "4h", "1/3", "2/3", 0.2684]], "relaxed_in": "r²SCAN", "before_relaxation": {"source": "a calculated one from the Open Quantum Materials Database", "space_group": "P6/mmm", "cell": {"a": 3.101, "c": 5.893}, "sites": [["Nb", "1a", 0, 0, 0], ["Fe", "1b", 0, 0, 0.5], ["B", "4h", "1/3", "2/3", 0.2801]]}}, "notes_on_the_results": {"notes": ["In its magnetic order, a distortion strains the crystal by up to 0.6%, which is averaged out in the structure that is given.", "Its electrons could fill whole bands, but these overlap the next by at least 0.87 eV."]}, "run_times": {"relaxation_and_ground_state": ["The learned potential PET-OMat, first guess at the structure, which DFT may not use (6 atoms): 11 s on 4 vCPUs (AMD EPYC).", "r²SCAN single point, 11 runs: from 3 s (6 atoms, 864 k-points, light settings) to 34 s (12 atoms, 432 k-points, spin-polarised, light settings) on 4 vCPUs (Intel Xeon), summing to 3.3 min.", "r²SCAN single point, 6 runs (spin-polarised): from 5 s (12 atoms, 432 k-points, light settings) to 29 s (24 atoms, 216 k-points, light settings) on 16 vCPUs (Intel Xeon), summing to 1.7 min.", "r²SCAN relaxation, 2 runs (6 atoms): 13 s (864 k-points, spin-polarised, 9 steps) and 20 s (1,008 k-points, 7 steps) on 4 vCPUs (Intel Xeon).", "r²SCAN relaxation, 3 runs (spin-polarised): from 10 s (6 atoms, 2,048 k-points, 6 steps) to 31 s (12 atoms, 432 k-points, 11 steps) on 16 vCPUs (Intel Xeon), summing to 63 s.", "r²SCAN single point, 5 runs (spin-polarised, light settings): from 12 s (12 atoms, 432 k-points) to 16 s (6 atoms, 864 k-points) on 4 vCPUs (Intel Xeon), summing to 70 s.", "r²SCAN single point with band energies (12 atoms, 1,024 k-points, bands at 478 k-points, spin-polarised): 40 s on 16 vCPUs (Intel Xeon).", "Together these used 76 vCPU-minutes."]}}